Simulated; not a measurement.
{"formula": "CaMgSi2O6", "space_group": "C2/c", "property": "point defect", "of": {"defect": "interstitial H"}, "method": {"name": "r²SCAN supercell at one k-point, searched from several starting structures in PBEsol, corrected for its size, and set against HSE06's band edges", "program": "VASP 6.6.1, with our DFT code for the band edges and the permittivity, and pydefect 0.10.1 for the correction", "known_error": "Hydrogen's levels were 0.07 eV from measured ones on average in eight semiconductors, though in wide gaps it came out deep where a shallow state is also seen; formation energies were 0.5 eV off for Schottky and Frenkel pairs, nearly all in halides, and a like calculation of neutral oxygen vacancies was 0.8 eV off."}, "notes": ["Charges from +1 to −1 were calculated, in a supercell of 80 atoms whose images lie 9.8 Å apart. There, at one mean-value k-point, away from Γ, VASP relaxed eleven defect structures with PBEsol, and then, with r²SCAN, the best at each charge that the defect held. A relaxation stops, often at its first step in the second functional, once it is predicted to gain under 4 meV more in the first or 8 meV in the second, and that gain is counted. One that runs out of steps may have up to 50 meV left. The size correction (after Kumagai and Oba) uses a static permittivity of 7.3 to 9.5 by axis.", "Only its likeliest places were calculated, so a lower one may have been missed. Only the nearest neighbours are listed, so longer bonds may be left out. HSE06 often makes so wide a gap too narrow, by a few tenths of an eV or, in the widest, by over 2 eV, so levels may lie further from one edge or both than is given, and one just inside the true gap may be missed. The edges' error also passes into the formation energies of charged states, and of those with a shallow or localised carrier.", "The remaining notes are on the crystal's structure and ground state.", "The gap in r²SCAN is typically 20 to 30% too narrow, by our tests."], "caution": "The crystal's structure or ground state is in some doubt; see the notes after the results.", "structure": {"cell": {"a": 9.759, "b": 8.907, "c": 5.26, "beta": 105.98}, "sites": [["Ca", "4e", 0, 0.1993, 0.25], ["Mg", "4e", 0, 0.5913, 0.25], ["Si", "8f", 0.2136, 0.0935, 0.7691], ["O", "8f", 0.1157, 0.4123, 0.1425], ["O", "8f", 0.1382, 0.2505, 0.6798], ["O", "8f", 0.1494, 0.0174, 0.0028]], "relaxed_in": "r²SCAN", "starting_structure": "a measured one from the Crystallography Open Database"}, "values": {"host_band_gap_eV": 7.01, "stable_charges": [1, -1], "transition_levels": [{"charges": "+1/-1", "above_valence_band_eV": 4.73, "below_conduction_band_eV": 2.28}], "formation_energy_with_fermi_level_at_valence_band_top_eV": {"+1": -2.03, "0": 3.59, "-1": 7.43}, "formation_energy_with_fermi_level_in_mid_gap_eV": 1.47, "growth_for_these_energies": {"favours_the_defect": "most", "chemical_potentials_from_elements_at_0_K_eV": {"H": -0.71}, "in_equilibrium_with": ["H₂ gas at 1000 K and 1 bar"]}}, "ground_state": {"method": "r²SCAN", "program": "our DFT code", "energy_above_hull_meV_per_atom": 0, "magnetic_order": "none"}, "notes_on_the_results": {"notes": ["Aligned by the mean electrostatic potential, HSE06's valence-band top lies 0.84 eV below r²SCAN's, and its conduction-band bottom 0.22 eV above r²SCAN's, whose gap is 5.95 eV with the supercell's settings. Unless it is said below, a deep level stays put while those edges move, so its depth changes by that edge's shift.", "The level (+1/−1) takes more than one electron at once (negative U), and there the charge 0 lies 0.89 eV higher.", "At a charge of +1, it has 1 O at 0.96 Å. At a charge of −1, it has 2 Si at 1.58 to 1.61 Å.", "H₂ is taken as no richer than at 1000 K and 1 bar, and all else is at 0 K. Steam and hydrogen's other gaseous compounds are counted only as solids at 0 K, so in a crystal that hydrogen reduces easily the true formation energy is higher. With the Fermi level less than 2.03 eV above the valence-band top its energy is below zero, so it would form until it had pushed the Fermi level back.", "The remaining notes are on the crystal's structure and ground state.", "Learned potentials relaxed some other structures of this formula and put them higher, and DFT didn't calculate them, so one may still be lower."]}, "run_times": {"this_property": ["Our DFT code, r²SCAN single point (20 atoms, 45 k-points): 6 s on 4 vCPUs (AMD EPYC).", "Our DFT code, HSE06 single point (20 atoms, 30 k-points): 35 s on 16 vCPUs (AMD EPYC).", "Our DFT code, r²SCAN single point with band energies (20 atoms, 90 k-points, bands at 4 k-points): 21 s on 4 vCPUs (AMD EPYC).", "Our DFT code, r²SCAN DFPT Γ-point phonons, permittivity and Born charges with their ground state (20 atoms, 45 k-points, further k-points of its own for the field's response): 82 s on 16 vCPUs (Intel Xeon).", "pydefect, finite-size charge corrections, 11 runs: 2 to 4 s each on 4 vCPUs (AMD EPYC), summing to 33 s.", "Its runs, timed or not, include those on the perfect crystal, and any on an element, but not those behind its hull of competing phases."]}}